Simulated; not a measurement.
{"material": "amorphous Si₅₄H₄₆ at 1.704 g/cm³", "nominal_atomic_percent": {"H": 46.0, "Si": 54.0}, "how_its_cells_were_made": "Learned potentials (NEPs) cooled 6 melts of about 148 atoms (starting temperature 2200 to 2500 K) at 5.1 to 21 K/ps, at the stated density. Of several coolings of each, the amorphous one of lowest energy was annealed by the learned potential PET-MAD. The amorphous ones were 6 from NEP89. VASP, in r²SCAN+rVV10 without spin, then relaxed each glass's atoms at 0 K. Springs hindered gas molecules from forming while it was hot. The density is an input. So fast a quench leaves far more dangling bonds than a real film has, and the composition may really crystallise or unmix.", "cell": "Number 1 of 6. One cell's values scatter about the glass's.", "atoms_in_the_cell": {"H": 68, "Si": 80}, "structure": {"method": "A learned potential's quench, last relaxed in r²SCAN+rVV10 by our DFT code.", "cubic_cell_side_angstrom": 13.116, "positions_angstrom": {"H": [[5.6, 2.18, 3.62], [3.92, 4.97, 2.91], [10.13, 8.75, 9.72], [0.18, 12.69, 1.94], [6.49, 1.5, 6.08], [8.54, 7.66, 0.38], [1.53, 8.26, 1.19], [7.95, 6.7, 6.77], [1.05, 0.1, 4.77], [11.0, 10.96, 10.24], [4.58, 0.22, 5.35], [1.73, 9.42, 3.16], [8.02, 2.41, 3.89], [13.02, 3.98, 10.64], [11.63, 11.03, 3.77], [0.28, 12.15, 8.63], [12.33, 10.06, 12.84], [3.06, 0.68, 3.38], [8.73, 1.12, 9.11], [12.55, 2.68, 6.1], [7.32, 5.3, 8.63], [8.01, 2.88, 10.01], [3.87, 7.52, 10.42], [12.65, 9.54, 8.74], [1.36, 8.82, 5.09], [1.63, 10.93, 6.9], [13.09, 8.2, 11.09], [10.09, 7.17, 12.42], [3.2, 2.51, 1.82], [11.57, 12.88, 11.64], [12.33, 1.76, 2.24], [6.62, 3.81, 5.03], [9.51, 9.82, 11.8], [9.67, 7.66, 7.49], [7.56, 10.29, 4.45], [8.27, 5.28, 4.43], [8.97, 4.51, 7.66], [1.27, 10.34, 10.27], [7.04, 0.25, 3.38], [10.76, 0.18, 3.38], [9.96, 3.06, 2.89], [5.4, 10.93, 4.78], [11.09, 5.69, 7.5], [8.06, 7.33, 10.03], [4.44, 0.08, 1.89], [8.44, 3.08, 5.77], [6.64, 10.06, 2.12], [3.14, 6.09, 1.43], [1.1, 10.61, 1.2], [8.04, 11.78, 8.22], [11.76, 10.35, 2.03], [1.87, 6.95, 9.61], [6.93, 2.98, 8.05], [5.71, 5.52, 1.87], [10.9, 2.24, 4.6], [6.24, 6.61, 3.43], [10.28, 10.29, 7.74], [1.61, 12.56, 11.2], [2.3, 8.36, 11.28], [2.92, 11.91, 0.4], [10.69, 3.75, 6.24], [8.04, 0.1, 5.87], [7.72, 5.86, 2.14], [9.67, 6.13, 9.18], [3.37, 12.12, 4.18], [10.45, 8.9, 0.61], [9.23, 12.78, 0.75], [9.81, 8.83, 2.56]], "Si": [[5.84, 11.57, 12.53], [0.22, 7.56, 1.06], [11.82, 9.36, 0.94], [10.01, 10.76, 6.36], [11.55, 7.26, 4.81], [8.79, 5.88, 3.17], [4.96, 6.71, 9.83], [7.11, 7.76, 13.11], [5.66, 6.72, 4.79], [0.69, 5.52, 2.25], [4.11, 11.43, 8.69], [2.36, 1.31, 8.85], [10.49, 4.42, 2.57], [11.81, 1.22, 11.35], [3.53, 6.62, 0.09], [5.84, 1.1, 10.34], [7.91, 11.15, 9.57], [6.83, 7.71, 10.79], [2.72, 3.56, 8.18], [9.46, 13.03, 6.28], [4.62, 0.51, 8.45], [4.35, 10.72, 10.86], [6.79, 3.92, 12.61], [10.98, 7.1, 7.09], [9.82, 10.06, 10.36], [6.94, 1.72, 3.14], [5.16, 0.36, 0.62], [7.03, 7.78, 6.33], [0.54, 1.89, 12.65], [3.01, 10.36, 6.84], [5.36, 8.05, 7.95], [3.92, 10.84, 4.69], [1.48, 7.0, 8.18], [2.01, 0.88, 11.15], [9.4, 3.34, 6.87], [12.79, 8.39, 7.8], [10.98, 0.77, 4.72], [3.82, 3.24, 6.11], [8.41, 9.38, 5.28], [0.4, 1.03, 1.7], [2.63, 5.37, 3.56], [4.46, 4.47, 9.46], [4.09, 1.24, 11.93], [8.69, 0.74, 12.98], [12.25, 3.99, 9.35], [12.97, 13.0, 5.64], [12.23, 5.17, 3.96], [2.11, 3.36, 4.58], [13.08, 8.88, 5.55], [0.15, 3.9, 5.67], [3.18, 9.1, 3.3], [8.65, 3.7, 11.06], [2.32, 10.54, 0.37], [9.78, 1.37, 8.08], [2.24, 9.83, 11.29], [5.68, 4.63, 5.83], [7.43, 12.74, 11.24], [0.55, 4.18, 0.22], [11.05, 6.11, 12.03], [3.85, 8.88, 1.05], [11.9, 1.67, 9.05], [3.21, 8.03, 6.95], [5.14, 3.14, 11.21], [6.92, 1.91, 0.83], [0.38, 0.35, 7.93], [2.3, 1.83, 2.82], [6.33, 4.35, 8.06], [0.1, 6.96, 11.92], [10.13, 2.46, 12.34], [5.04, 1.26, 6.3], [9.59, 8.0, 3.76], [6.06, 9.65, 9.6], [11.25, 4.27, 0.35], [6.05, 9.67, 0.8], [10.25, 5.13, 10.11], [1.9, 5.45, 11.73], [3.42, 7.28, 4.72], [5.77, 5.86, 0.42], [12.04, 10.89, 5.2], [0.76, 4.79, 7.78]]}}, "density": {"method": "It's an input.", "g_per_cm3": 1.7}, "pressure": {"method": "The static pressure at that density, in r²SCAN+rVV10 by our DFT code.", "known_error": "It was within 1.5 GPa of VASP's in 19 films. It depends on the quench, and isn't a prediction of a deposited film's stress.", "gpa": 1.2}, "thermal_conductivity": {"method": "Calculated by the harmonic theory of Allen and Feldman, in r²SCAN+rVV10 without spin, by our plane-wave PAW DFT code. That relaxed the cell's atoms again at its volume, to 0.003 eV/Å, and found its force constants by perturbation theory, at 500 eV and the k-point (¼, ¼, ¼). They were interpolated to 4×4×4 wavevectors. The long-ranged forces of the Born charges are left out in this cell, where the filled and empty levels at that k-point, which may be a defect's, lie within 0.5 eV, and the levels there are smeared by 0.05 eV. A mode's diffusivity sums its couplings to the others by the heat flux, and we gave that sum's delta function a Gaussian's standard deviation of 1.1 meV, which is four spacings of the lower half of the modes. The modes have Bose–Einstein statistics, and the structure is frozen at every temperature. Anharmonicity, the long free paths of sound waves, any electrons' heat and a film's interfaces are left out.", "known_error": "It failed its check, and can read far too low. For 17 films of silicon nitride, silicon and carbon at room temperature, it gave a median 0.7 of the measured value, and 0.4 to 1.0 for eight in ten. It told them apart no better than one constant does. Hydrogenated silicon came out at a third of the measured value, and a bulk diamond-like carbon at under a tenth. Three carbon films read 0.8 to 1.5 at room temperature, and 0.4 to 0.9 at 100 K.", "at_300_k_w_per_m_k": 0.388, "along_x_y_and_z_at_300_k_w_per_m_k": [0.374, 0.409, 0.38], "by_temperature_w_per_m_k": {"100 K": 0.247, "150 K": 0.305, "200 K": 0.343, "250 K": 0.369, "300 K": 0.388, "400 K": 0.41, "500 K": 0.422, "600 K": 0.43}}, "run_times": ["r²SCAN+rVV10 relaxation, perturbation theory and Allen–Feldman sums in our DFT code (148 atoms): 2,090 s on 16 vCPUs (AMD EPYC)."]}